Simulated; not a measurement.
{"formula": "BaBO2(OH)", "space_group": "P2_1/c", "property": "electric field gradients and quadrupole couplings", "method": {"name": "r²SCAN", "program": "dft", "known_error": "In our tests on 74 crystals, 83 quadrupole couplings of various elements lay typically 10% from the measured ones, and within 25% four times in five, though small ones can be far off."}, "notes": ["The gradients are for atoms at rest. Vzz is the tensor's principal value of largest size. A coupling is the size of eQVzz/h, for the isotope's tabulated quadrupole moment Q (Stone, IAEA, INDC(NDS)-0833, 2021). A site's number counts its element's sites in the structure's order.", "Our tests had no ²H. Where water or a CH₃, NH₃ or NH₄ group turns, a measured coupling is an average, and can be far smaller.", "The remaining notes are on the crystal's structure and ground state.", "The gap in r²SCAN is typically 20 to 30% too narrow, by our tests."], "caution": "The crystal's structure or ground state is in some doubt; see the notes after the results.", "values": {"sites": {"Ba": {"Vzz_1e21_V_per_m2": -9.84, "asymmetry": 0.34, "isotope": "137Ba", "quadrupole_coupling_size_MHz": 56.2, "highest_NQR_line_MHz": 28.6}, "H": {"Vzz_1e21_V_per_m2": 2.31, "asymmetry": 0.11, "isotope": "2H", "quadrupole_coupling_size_MHz": 0.159, "highest_NQR_line_MHz": 0.124}, "B": {"Vzz_1e21_V_per_m2": 2.55, "asymmetry": 0.53, "Vzz_axis": "at 89° to its shortest bond (to O)", "isotope": "11B", "quadrupole_coupling_size_MHz": 2.5, "highest_NQR_line_MHz": 1.31}, "O1": {"Vzz_1e21_V_per_m2": 8.65, "asymmetry": 0.41, "isotope": "17O", "quadrupole_coupling_size_MHz": 5.35, "highest_NQR_line_MHz": 1.56}, "O2": {"Vzz_1e21_V_per_m2": -6.03, "asymmetry": 0.62, "isotope": "17O", "quadrupole_coupling_size_MHz": 3.73, "highest_NQR_line_MHz": 1.05}, "O3": {"Vzz_1e21_V_per_m2": -5.09, "asymmetry": 0.76, "isotope": "17O", "quadrupole_coupling_size_MHz": 3.15, "highest_NQR_line_MHz": 0.866}}}, "structure": {"cell": {"a": 4.196, "b": 10.168, "c": 8.628, "beta": 115.76}, "sites": [["Ba", "4e", 0.0584, 0.0138, 0.2692], ["H", "4e", 0.1782, 0.7358, 0.6063], ["B", "4e", 0.3035, 0.2485, 0.6045], ["O", "4e", 0.009, 0.1781, 0.9819], ["O", "4e", 0.3139, 0.1165, 0.5865], ["O", "4e", 0.461, 0.678, 0.2643]], "relaxed_in": "r²SCAN", "starting_structure": "a guess, made by putting other elements into another crystal's structure, and relaxing or resizing it with learned potentials"}, "ground_state": {"method": "r²SCAN", "program": "dft", "energy_above_hull_meV_per_atom": 7, "magnetic_order": "none"}, "notes_on_the_results": {"notes": ["By Löwdin's projections, B's p orbital along the axis of Vzz holds 0.56 electrons, and the two across it 0.64 each on average. These counts move charge from anions to cations, so they compare only between sites with like neighbours, and to about 0.03 electron. In our tests an imbalance of under 0.2 electron followed the gradient poorly.", "The remaining notes are on the crystal's structure and ground state.", "The crystal lies 7 meV per atom above another structure of this formula, one from our own calculations in space group P2_1/c too but with its atoms arranged differently."]}, "run_times": {"this_property": ["r²SCAN single point with electric field gradients (24 atoms, 120 k-points): 9 s on 16 vCPUs (AMD EPYC).", "r²SCAN single point (24 atoms, 120 k-points): 12 s on 16 vCPUs (AMD EPYC).", "Together these used 5.6 vCPU-minutes."]}}